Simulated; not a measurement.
{"formula": "SrCuCrSe3", "space_group": "P2_1/m", "property": "magnetic ordering temperature, exchange couplings and magnons", "method": {"name": "r²SCAN fit to collinear orders' energies, with a classical Monte Carlo", "program": "The DFT code and UppASD 6.0.2", "known_error": "On insulators in our tests, it came within a quarter of the measured ordering temperature for 8 of 17, and was mostly too high."}, "notes": ["These values belong to the calculated collinear order, which may well not be the real one, and another order would have others.", "The couplings are from the energies of collinear orders, with the relaxed crystal held. 13 runs were made, in cells of up to 24 atoms. The k-meshes have 36 to 72 points.", "The Curie–Weiss temperature is much rougher than an ordering temperature, and can have the wrong sign where couplings compete.", "A coupling's neighbours are the number of such pairs that an atom of its first site has, on average.", "With the same couplings, quantum spins S would have mean-field and Curie–Weiss temperatures (S + 1)/S times as large as these classical ones.", "For Cr, Mn, Fe and Ni, r²SCAN's couplings are about 1.2 to 2.2 times too strong (judging by Alaei et al., arXiv:2504.15764). Classical spins order too low, which partly hides that in the temperature.", "The remaining notes are on the crystal's structure and ground state.", "r²SCAN can choose the wrong magnetic order, or give one to a crystal that really has none."], "caution": "Some of these results are doubtful; see the notes after them.", "values": {"neel_temperature_K": null, "mean_field_temperature_K": null, "curie_weiss_temperature_K": 201, "model_keeps_the_order": null, "magnon_bandwidth_meV": null, "mean_spins_with_what_they_induce_μB": {"Cr": 3.0}, "chief_couplings": [{"pair": "Cr–Cr", "distance_Å": 3.79, "neighbours": 2, "spins": "parallel", "J_meV": 11.8}, {"pair": "Cr–Cr", "distance_Å": 3.91, "neighbours": 2, "spins": "parallel", "J_meV": 15.4}, {"pair": "Cr–Cr", "distance_Å": 6.78, "neighbours": 2, "spins": "opposed", "J_meV": 0.22}, {"pair": "Cr–Cr", "distance_Å": 7.16, "neighbours": 2, "spins": "opposed", "J_meV": -1.4}]}, "structure": {"cell": {"a": 7.891, "b": 3.911, "c": 8.827, "beta": 105.72}, "sites": [["Sr", "2e", 0.2026, 0.25, 0.2572], ["Cu", "2e", 0.0754, 0.25, 0.585], ["Cr", "2e", 0.6697, 0.25, 0.153], ["Se", "2e", 0.1193, 0.25, 0.8694], ["Se", "2e", 0.5474, 0.25, 0.8554], ["Se", "2e", 0.7501, 0.25, 0.4574]], "relaxed_in": "r²SCAN", "starting_structure": "a calculated one from the Open Quantum Materials Database"}, "ground_state": {"method": "r²SCAN", "program": "dft", "energy_above_hull_meV_per_atom": 40, "magnetic_order": "antiferromagnetic"}, "notes_on_the_results": {"notes": ["They are fitted to E = −Σ J e·e over pairs of unit vectors, so a positive J favours parallel spins. There are 5 couplings, out to 7.6 Å, which take in those of longer bonds. Of the couplings, 1 is too small to tell from none, and taken as none. The fit has no separate term for one bond within that reach, at 6.71 Å, so its coupling is either missing or taken in by others. The fit misses the energies by 0.31 meV per spin, where those energies span 44 meV per spin.", "All of one atom's couplings add up to: Cr +56.7 meV. In such a sum each counts as positive where it favours this order. In the model, parallel spins lie 2.4 meV per spin above this order, with the structure held.", "Cooled in UppASD, the model ends in another collinear order, 0.45 meV per spin below this order. That gain is 1.5% of the cooled state's energy. In that state the Cr–Cr pairs at 6.78 Å that are opposed in this order have a mean cosine of +1.00. The gain is under twice what the fit misses its own energies by, so it doesn't show which state is really lower.", "In a classical Monte Carlo (UppASD) the cooled state orders at 91 K, against 223 K in mean field. Since that state isn't the collinear order that was calculated, neither of its temperatures is given as a value. In one direction its order has next to no stiffness, since its layers or chains are hardly coupled or since couplings cancel, and a lone layer or chain of such spins never quite orders. So the Monte Carlo's figure is only an estimate: the temperature at which the order spreads across the finite sample that was simulated, or across one of its layers. Whether and where the real crystal orders would depend on its anisotropy and on quantum fluctuations, which are left out.", "The remaining notes are on the crystal's structure and ground state.", "Without a U, the gap in r²SCAN of a compound with moments on an open d shell can be several times too narrow."]}, "run_times": {"this_property": ["r²SCAN single point, 11 runs (24 atoms, spin-polarised): from 13 s (36 k-points) to 31 s (40 k-points) on 16 vCPUs (AMD EPYC), summing to 4.0 min.", "r²SCAN single point, 2 runs (12 atoms, 72 k-points, spin-polarised): 28 to 42 s each on 4 vCPUs (AMD EPYC).", "UppASD, classical Heisenberg Monte Carlo temperature scan with the model's ground state (4 spins and 16 couplings per cell, supercells of some thousands of spins): 44 s on 16 vCPUs (AMD EPYC).", "Together these used 80 vCPU-minutes."]}}